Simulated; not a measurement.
{"formula": "La2Rh2In", "space_group": "P4/mbm", "property": "surface energy and work function", "of": {"face": "(1 1 0)", "termination": "half a plane of La2Rh2, with Rh at 1.48 Å beneath it as cut"}, "method": {"name": "r²SCAN on a slab", "program": "dft"}, "notes": ["The cut leaves half of one plane on each side, and a face that ends in a whole plane can have very different values.", "The slab is bare and stoichiometric. A learned potential (PET-OMat) chose its cut and starting positions, from which r²SCAN relaxed it, with its middle held."], "caution": "Some of these results are doubtful; see the notes after them.", "structure": {"cell": {"a": 7.676, "c": 3.969}, "sites": [["La", "4g", 0.1703, 0.6703, 0], ["Rh", "4h", 0.3639, 0.8639, 0.5], ["In", "2b", 0, 0, 0.5]], "relaxed_in": "r²SCAN", "starting_structure": "a calculated one from the Materials Project", "slab": {"atoms": 30, "thickness_A": 16.3, "surface_cell": {"a": 3.97, "b": 10.86, "gamma": 90.0}}}, "values": {"surface_energy_J_per_m2": null, "work_function_eV": null}, "ground_state": {"method": "r²SCAN", "program": "dft", "energy_above_hull_meV_per_atom": 37, "magnetic_order": "none"}, "notes_on_the_results": {"notes": ["More than 3.5 Å below the face, neighbouring atoms move 0.5 Å against each other as the slab relaxes, so it may no longer be a piece of this crystal. So its figures are unreliable, and none is given as a value.", "The cut breaks 18.6 La–Rh (3.09 Å), 9.3 La–In (3.47 Å), 4.6 La–La (3.70 Å), 4.6 Rh–In (2.98 Å) and 4.6 Rh–Rh (2.95 Å) bonds per nm², for the two new faces together."], "on_the_method": {"known_error": "None applies, since it gives no value."}}, "run_times": {"this_property": ["The learned potential PET-OMat, first guess at the structure, which DFT may not use (10 atoms): 11 s on 4 vCPUs (AMD EPYC).", "The learned potential PET-OMat, screening and relaxations of candidate slabs, 4 runs (at most 112 atoms): from 49 s (1 face) to 3.6 min (11 faces) on 16 vCPUs, summing to 6.5 min.", "r²SCAN relaxation in a fixed cell, 5 runs (cell with vacuum): from 79 s (30 atoms, 40 k-points, 6 steps) to 2.3 min (30 atoms, 40 k-points, 9 steps) on 16 vCPUs (AMD EPYC), summing to 8.8 min.", "r²SCAN single point, 9 runs: from 27 s (10 atoms, 1,008 k-points) to 2.1 min (40 atoms, 56 k-points, cell with vacuum) on 16 vCPUs (AMD EPYC), summing to 9.7 min.", "Together these used 6.7 vCPU-hours.", "These runs were for 5 cuts of its faces together."]}}